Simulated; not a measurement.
{"defect": "interstitial H", "place": "1.9 Å into the amorphous ZrO₂ from interface 2, amorphous ZrO₂ over amorphous Al₂O₃", "stack": "amorphous ZrO₂ on amorphous Al₂O₃", "series": ["interstitial H in a stack of amorphous ZrO₂ on amorphous Al₂O₃, by its depth at interface 2, amorphous ZrO₂ over amorphous Al₂O₃"], "model": "The clean cell has 250 atoms and is 11.0 × 11.0 Å in the plane. It repeats 12 Å of amorphous ZrO₂ and 11 Å of amorphous Al₂O₃, with no vacuum. The periodic stack has 12 Å of amorphous ZrO₂ and 11 Å of amorphous Al₂O₃, with two abrupt interfaces and no hydrogen. Both glasses were melted and quenched together, with walls to keep their cations from mixing, on the learned potential NEP89, and then annealed on the learned potential PET-MAD, while a restraint kept the layers from polarising along the normal. This one was chosen from 8 that r²SCAN relaxed, by their energies, gaps, built-in fields and odd coordinations. It was made with Hf, of which Zr then replaced all. r²SCAN aged it by keeping whichever of 294 local disturbances lowered it, and relaxed its atoms and its period at a fixed area. The glass rearranged a little on that replacement, with atoms moving by up to 1.3 Å. It is one model of many possible local structures.", "method": "Plane-wave PAW DFT in our DFT code, with waves that fade out about a cutoff of 510 eV and end at 561, the one k-point (¼, ¼, ¼) and 0.01 eV of Gaussian smearing. The meta-GGA r²SCAN and the screened hybrid HSE06 each relaxed all the atoms, at a fixed lattice. The learned potential PET-MAD, which knows no charge, relaxed 70 starts near this site and proposed 26 forms. Rough neutral single points, and then the relaxed states' orbitals, suggested which charges could be stable with the Fermi level between about 0.0 and 5.8 eV on HSE06's scale below. No charge past ±4 was tried, nor past ±2 in a cell that differs from the clean one only by an O atom or an added H. r²SCAN relaxed the likeliest forms, and some that were built by rule, with the charge +1, 0 or −1. In each charge that it held, it also relaxed any new form among the lowest two that another learned potential found from those forms and 32 or more distortions. That search had two rounds, whose starts and forms are counted together, repeats included. The second had more and other distortions, and handed up to twice as many forms to r²SCAN. HSE06 relaxed the lowest of them and further starts, with the charge +1, 0 or −1. Each charge's lowest state was then solved again, in every functional, with a free spin and a search for lower electronic states. A charge counts only if it stays at the defect. Its periodic images are removed by this study's own solution of Komsa and Pasquarello's model, with a Gaussian charge and a fitted dipole between layers of calculated permittivity, lined up at the far atoms. As a check, HSE06 relaxed each state again in a cell of twice the area, without that search. A layer's band edges are calculated apart, in the same functional on a k-mesh, and lined up by the potential at its inner atoms. They are the bulk material's, and lack a thin layer's confinement, though a monolayer's are those of the lone sheet. A crystal's have r²SCAN's shift from spin–orbit coupling, which nothing else has, and a glass's lie in the tails of its bands. No energy has vibrations or temperature.", "known_errors": "Against 10 measured levels of dangling bonds at Si and SiC under SiO₂, HSE06 was 0.58 eV off on average (28% of the gap). That failed our check, as it did no better between like cases than predicting no change. On Si its +1/0 levels were on average 0.31 eV too low (28%), and its 0/−1 levels 0.13 eV too high (12%). On SiC those of a C adatom over a second-layer C, which may not be the measured centre, were 2.01 eV too high (62%). Against 46 measured levels of main-group defects in bulk crystals, placed in the middle of such stacks' channels, HSE06 gave a value for 43, and was 0.13 eV off on average (7% of the gap). That missed our marks, but beat predicting no change between like cases. Against 24 measured levels of transition metals placed likewise, HSE06 was 0.18 eV off on average (13% of the gap). That passed our check. Against 9 measured levels in insulators, which are less surely assigned, HSE06 gave a value for 7, and was 0.54 eV off on average (8% of the insulator's calculated gap), mostly too low. That missed our marks, but beat predicting no change between like cases. Against 36 measured valence offsets at insulators, HSE06 was 0.73 eV off on average (36% of their size), mostly too low. That missed our marks, but beat predicting no change between like cases. HSE06's isotropic hyperfine couplings were a median of 22% from 9 measured ones. That missed our marks, but beat predicting no change between like cases. A 4×4 k-mesh moved r²SCAN's formation energies of seven defects by up to 0.03 eV (about 1%) in a stack on Si that is 12 Å wide, and a Si vacancy's by 0.18 eV (about 5%) in one of 11 Å. The search for forms had one round unless the method says two, and it can miss a lower one, above all in a glass. After one round, a harder search put some charge over 0.1 eV lower in r²SCAN in 18 of 70 random defects, by 0.55 eV on average (19% of those formation energies) and up to 1.3. After two, a third round did so in 8 of 50 others, by 0.47 eV on average (23% of those formation energies) and up to 1.0. A state with fewer than two unpaired electrons had our DFT code's light search for lower electronic states, and its standard one lowered none of 180 such states. In 139 defects, VASP's r²SCAN levels on the same structures differed by 0.02 eV on average (0.8% of the first layer's HSE06 gap).", "notes": ["In charge +1 the atoms ended in different forms in HSE06 and r²SCAN, so part of their difference is one of structure.", "In HSE06's charge 0 the H is no atom or hydride, but still a proton on an anion, and each electron beyond charge +1 lies on the stack's own atoms beside it.", "A level within about 1 eV of an edge of amorphous ZrO₂ may be that of a carrier which the glass traps by itself, beside the defect.", "In HSE06 the valence band of amorphous Al₂O₃ reaches into the gap of amorphous ZrO₂, to 0.39 eV, so a level or a Fermi level under that lies in that band."], "conventions": "Edges, levels and orbitals count from each functional's own valence edge of amorphous ZrO₂, where that layer comes nearest to the defect. A formation energy has the Fermi level there, and exchanges atoms with H₂ molecules. Atoms keep their numbers in the clean stack. The near atoms' places count from the defect's centre, with z across the layers. Each is at its periodic image nearest that, so a bond may cross the cell's edge. An IAO charge is an atom's charge in our DFT code's intrinsic atomic orbitals. A distortion includes any shift of whole layers against each other, which so small a cell can exaggerate.", "band_edges_eV": {"HSE06": {"amorphous ZrO₂": {"valence": 0.0, "conduction": 5.06}, "amorphous Al₂O₃": {"valence": 0.39, "conduction": 5.83}}, "HISS": {"amorphous ZrO₂": {"valence": 0.0, "conduction": 5.85}, "amorphous Al₂O₃": {"valence": 0.31, "conduction": 6.82}}, "TASK": {"amorphous ZrO₂": {"valence": 0.0, "conduction": 4.67}, "amorphous Al₂O₃": {"valence": 0.49, "conduction": 6.61}}, "r²SCAN": {"amorphous ZrO₂": {"valence": 0.0, "conduction": 3.99}, "amorphous Al₂O₃": {"valence": 0.53, "conduction": 4.9}}}, "lowest held charges as the Fermi level rises through the gap of amorphous ZrO₂": {"HSE06": ["+1", "−1"], "HISS": ["+1", "−1"], "TASK": ["+1", "−1"], "r²SCAN": ["+1", "−1"]}, "charge_transition_levels": [{"charges": "+1/0", "eV": {"HSE06": 4.37, "HISS": 5.01, "TASK": 3.9, "r²SCAN": 3.54}, "against amorphous ZrO₂": {"in the gap": ["HSE06", "HISS", "TASK", "r²SCAN"]}, "in_HSE06": {"both_charges_can_be_the_lowest": false, "mass_weighted_distortion_angstrom_root_u": 5.8, "note": "The two charges differ in their bonds, so the distortion and any relaxation energy include that rebonding, which may have a barrier.", "note_on_the_distortion": "Its largest move is O237's, about 7 Å from the defect, and may be a rearrangement of the stack's own. The atoms within 5 Å of the defect give 2.1 Å√u.", "from the edges of amorphous ZrO₂, eV": {"over_valence": 4.37, "under_conduction": 0.7}, "from the edges of amorphous Al₂O₃, eV": {"over_valence": 3.98, "under_conduction": 1.46}, "at the fixed atoms of charge +1": {"vertical_level_eV": 5.21, "relaxation_energy_eV": 0.84}, "at the fixed atoms of charge 0": {"vertical_level_eV": 3.42, "relaxation_energy_eV": 0.95}, "eV in a cell of twice the area": 4.32}}, {"charges": "+1/−1", "eV": {"HSE06": 3.96, "HISS": 4.56, "TASK": 3.39, "r²SCAN": 3.16}, "against amorphous ZrO₂": {"in the gap": ["HSE06", "HISS", "TASK", "r²SCAN"]}, "in_HSE06": {"both_charges_can_be_the_lowest": true, "mass_weighted_distortion_angstrom_root_u": 9.2, "note": "The two charges differ in their bonds, so the distortion and any relaxation energy include that rebonding, which may have a barrier.", "from the edges of amorphous ZrO₂, eV": {"over_valence": 3.96, "under_conduction": 1.1}, "from the edges of amorphous Al₂O₃, eV": {"over_valence": 3.57, "under_conduction": 1.87}, "eV in a cell of twice the area": 3.96}}, {"charges": "0/−1", "eV": {"HSE06": 3.55, "HISS": 4.1, "TASK": 2.87, "r²SCAN": 2.78}, "against amorphous ZrO₂": {"in the gap": ["HSE06", "HISS", "TASK", "r²SCAN"]}, "in_HSE06": {"both_charges_can_be_the_lowest": false, "mass_weighted_distortion_angstrom_root_u": 10.5, "note": "The two charges differ in their bonds, so the distortion and any relaxation energy include that rebonding, which may have a barrier.", "from the edges of amorphous ZrO₂, eV": {"over_valence": 3.55, "under_conduction": 1.51}, "from the edges of amorphous Al₂O₃, eV": {"over_valence": 3.16, "under_conduction": 2.27}, "at the fixed atoms of charge −1": {"vertical_level_eV": 0.23, "relaxation_energy_eV": 3.33}, "eV in a cell of twice the area": 3.6}}], "U = E(q+1) + E(q−1) − 2E(q), in eV, by q": {"0": {"HSE06": -0.82, "HISS": -0.91, "TASK": -1.03, "r²SCAN": -0.76}}, "charge_states": [{"charge": "+1", "formation_energy_eV": {"HSE06": -3.66, "HISS": -4.29, "r²SCAN": -2.85}, "in_HSE06": {"net_spin_moment_mu_B": 0, "atoms": [{"atom": "H251", "bonds_angstrom": {"O219": 0.979}, "iao_charge": 0.38}, {"atom": "Zr38", "bonds_angstrom": {"O202": 1.962, "O214": 2.058, "O86": 2.137, "O219": 2.198, "O189": 2.208, "O120": 2.274}, "iao_charge": 1.68, "iao_charge_in_the_clean_stack": 1.65}, {"atom": "O46", "bonds_angstrom": {"Zr18": 2.037, "Zr3": 2.087, "Zr25": 2.111}, "bond_angles_degrees": [97.4, 112.1, 145.5], "iao_charge": -0.76, "iao_charge_in_the_clean_stack": -0.79}, {"atom": "O86", "bonds_angstrom": {"Zr38": 2.137, "Zr25": 2.161, "Zr3": 2.283, "Zr37": 2.43}, "bond_angles_degrees": [90.4, 90.8, 95.0, 106.3, 114.8, 148.5], "iao_charge": -0.82, "iao_charge_in_the_clean_stack": -0.86}, {"atom": "Al161", "bonds_angstrom": {"O236": 1.801, "O49": 1.823, "O101": 1.825, "O173": 1.825, "O189": 1.91}, "iao_charge": 1.21, "iao_charge_in_the_clean_stack": 1.18}], "new_bonds_angstrom": {"O219–H251": 0.98}, "broken_bonds_angstrom": {"Zr38–O46": 2.97, "O86–Al161": 2.85}, "largest_move_of_a_host_atom_angstrom": {"within 5 Å": 0.61, "beyond": 0.31}, "included_correction_for_periodic_images_eV": 0.04, "near_atoms_angstrom": {"H251": [-0.03, -0.01, 0.08], "O219": [0.79, -0.51, 0.26], "O109": [-1.89, 0.29, -0.5], "O202": [0.51, 0.28, -2.41], "Zr38": [1.68, -1.1, -1.66], "O198": [1.38, 2.37, -0.26], "O46": [-0.75, -2.58, -0.81], "Zr3": [0.08, -2.61, 1.1], "O84": [-1.41, 1.08, 2.28], "O207": [-2.08, -1.64, 1.22], "Zr10": [2.62, 1.12, 0.86], "O70": [1.54, 1.12, 2.54], "O214": [2.82, 0.6, -1.44], "Zr18": [-2.6, -1.74, -0.83], "Al170": [-1.05, -0.02, -3.12], "O86": [1.77, -2.83, -0.41], "Al144": [1.85, 2.04, -1.98], "O175": [0.45, -1.64, 2.94], "O120": [0.6, -2.5, -3.09], "Zr25": [0.51, -4.04, -1.68], "Zr37": [3.43, -2.71, 1.37], "O189": [3.67, -1.67, -2.43], "O101": [2.55, -4.15, -2.66], "O236": [4.79, -2.8, -0.44], "Al161": [4.09, -3.47, -1.95], "O49": [4.39, -5.18, -1.38], "O173": [4.9, -3.64, -3.58]}}, "change of HSE06's formation energy in a cell of twice the area, eV": 0.04, "higher_forms_without_the_electronic_search": {"r²SCAN": [{"eV_higher": 0.62, "net_spin_moment_mu_B": 0, "new_bonds_angstrom": {"O84–H251": 0.97}}, {"eV_higher": 0.83, "net_spin_moment_mu_B": 0, "new_bonds_angstrom": {"O198–H251": 0.98}}]}}, {"charge": "0", "formation_energy_eV": {"HSE06": 0.71, "HISS": 0.71, "r²SCAN": 0.7}, "in_HSE06": {"net_spin_moment_mu_B": 1, "atoms": [{"atom": "H251", "bonds_angstrom": {"O219": 0.979}, "iao_charge": 0.38}, {"atom": "Zr3", "bonds_angstrom": {"O46": 2.121, "O175": 2.121, "O75": 2.165, "O184": 2.223, "O86": 2.247, "O219": 2.333, "O207": 2.478, "O199": 2.493}, "iao_charge": 1.36, "iao_charge_in_the_clean_stack": 1.58}, {"atom": "Zr28", "bonds_angstrom": {"O222": 1.959, "O57": 2.05, "O79": 2.085, "O89": 2.093, "O58": 2.098, "O184": 2.437}, "iao_charge": 1.61, "iao_charge_in_the_clean_stack": 1.62}, {"atom": "O90", "bonds_angstrom": {"Zr40": 2.011, "Zr6": 2.043}, "bond_angles_degrees": [159.5], "iao_charge": -0.79, "iao_charge_in_the_clean_stack": -0.81}, {"atom": "Zr36", "bonds_angstrom": {"O47": 2.052, "O51": 2.054, "O89": 2.09, "O184": 2.092, "O175": 2.117, "O75": 2.282}, "iao_charge": 1.58, "iao_charge_in_the_clean_stack": 1.62}, {"atom": "O237", "bonds_angstrom": {"Zr29": 2.101, "Zr14": 2.256, "Zr9": 2.281}, "bond_angles_degrees": [100.2, 103.7, 138.6], "iao_charge": -0.88, "iao_charge_in_the_clean_stack": -0.89}, {"atom": "Zr38", "bonds_angstrom": {"O202": 1.978, "O214": 2.062, "O86": 2.133, "O219": 2.189, "O189": 2.196, "O120": 2.258}, "iao_charge": 1.67, "iao_charge_in_the_clean_stack": 1.65}, {"atom": "O46", "bonds_angstrom": {"Zr18": 2.033, "Zr25": 2.094, "Zr3": 2.121}, "bond_angles_degrees": [96.6, 112.2, 145.3], "iao_charge": -0.77, "iao_charge_in_the_clean_stack": -0.79}], "new_bonds_angstrom": {"Zr9–O237": 2.28, "O219–H251": 0.98}, "broken_bonds_angstrom": {"Zr28–O90": 2.87, "Zr36–O237": 3.13, "Zr38–O46": 2.94, "O86–Al161": 2.77}, "largest_move_of_a_host_atom_angstrom": {"within 5 Å": 0.62, "beyond": 0.6}, "hirshfeld_spins": {"Zr3": 0.4, "Zr37": 0.24}, "hyperfine_couplings_MHz": [{"atom": "Zr3", "isotope": "Zr-91", "isotropic": 38.9, "principal_values": [16.0, 43.2, 57.6]}, {"atom": "Zr37", "isotope": "Zr-91", "isotropic": -20.4, "principal_values": [-37.9, -17.0, -6.3]}, {"atom": "O86", "isotope": "O-17", "isotropic": -6.9, "principal_values": [-10.6, -5.4, -4.6]}, {"atom": "O184", "isotope": "O-17", "isotropic": 4.5, "principal_values": [-1.2, 5.8, 8.9]}], "localised_orbitals": [{"eV": 3.75, "spin": "up", "filling": 1.0, "share_on_the_near_atoms": 0.47, "largest_shares": {"Zr3": 0.34, "Zr37": 0.19, "O184": 0.06, "O175": 0.05}}], "included_correction_for_periodic_images_eV": -0.01, "near_atoms_angstrom": {"H251": [0.0, 0.0, 0.0], "O219": [0.83, -0.49, 0.2], "O109": [-1.86, 0.3, -0.53], "O202": [0.54, 0.3, -2.45], "Zr38": [1.7, -1.12, -1.71], "O198": [1.36, 2.33, -0.3], "Zr3": [0.21, -2.57, 1.06], "O46": [-0.7, -2.57, -0.86], "O207": [-2.07, -1.62, 1.22], "O84": [-1.42, 1.06, 2.31], "Zr10": [2.62, 1.11, 0.84], "O70": [1.54, 1.1, 2.53], "Zr18": [-2.57, -1.75, -0.82], "O214": [2.85, 0.59, -1.48], "Al170": [-1.03, -0.02, -3.12], "Al144": [1.83, 1.99, -2.01], "O175": [0.56, -1.62, 2.92], "O86": [1.82, -2.86, -0.48], "O120": [0.62, -2.5, -3.12], "Zr25": [0.51, -4.05, -1.7], "O75": [-1.04, -3.66, 2.44], "O184": [1.75, -3.79, 2.09], "O189": [3.69, -1.69, -2.45], "O199": [-0.21, -4.87, 0.21], "O222": [2.17, 4.57, 1.1], "Zr36": [0.72, -3.49, 3.88], "O58": [2.27, 3.75, 3.72], "O47": [1.61, -2.58, 5.49], "Zr9": [-2.59, -1.09, 5.75], "O79": [4.4, -4.5, 1.45], "Zr28": [3.17, 5.3, 2.62], "O89": [2.32, -4.77, 4.3], "O51": [-0.17, -5.21, 4.57], "O237": [-1.53, -3.09, 6.02], "O57": [4.96, 4.33, 2.83], "Zr40": [3.46, -3.75, 5.85], "Zr14": [-1.95, -5.28, 5.68], "Zr6": [-4.6, 5.17, 4.13], "O90": [4.84, -4.62, 4.68], "Zr29": [-1.04, -3.12, 8.06]}}, "change of HSE06's formation energy in a cell of twice the area, eV": -0.02, "higher_forms_without_the_electronic_search": {"HSE06": [{"eV_higher": 0.07, "net_spin_moment_mu_B": 1, "new_bonds_angstrom": {"Zr9–O237": 2.28, "O109–Al170": 2.23, "O109–H251": 0.98}, "broken_bonds_angstrom": {"Zr7–O109": 2.98, "Zr36–O237": 3.1, "Zr38–O46": 2.89, "O86–Al161": 2.71}}], "r²SCAN": [{"eV_higher": 0.04, "net_spin_moment_mu_B": 1, "new_bonds_angstrom": {"Zr9–O237": 2.29, "O109–Al170": 2.18, "O109–H251": 0.99}, "broken_bonds_angstrom": {"Zr7–O109": 3.04, "Zr36–O237": 3.05, "Zr38–O46": 2.87, "O86–Al161": 2.7}}, {"eV_higher": 1.57, "net_spin_moment_mu_B": 1, "new_bonds_angstrom": {"Zr30–H251": 2.32}}]}}, {"charge": "−1", "formation_energy_eV": {"HSE06": 4.26, "HISS": 4.82, "r²SCAN": 3.48}, "in_HSE06": {"net_spin_moment_mu_B": 0, "atoms": [{"atom": "H251", "bonds_angstrom": {"Zr30": 1.98, "Zr35": 1.987}, "bond_angles_degrees": [117.2], "iao_charge": -0.28}, {"atom": "Zr28", "bonds_angstrom": {"O222": 1.913, "O58": 2.08, "O57": 2.098, "O79": 2.113, "O89": 2.137, "O184": 2.474}, "iao_charge": 1.61, "iao_charge_in_the_clean_stack": 1.62}, {"atom": "O90", "bonds_angstrom": {"Zr40": 1.975, "Zr6": 2.038}, "bond_angles_degrees": [161.1], "iao_charge": -0.77, "iao_charge_in_the_clean_stack": -0.81}], "new_bonds_angstrom": {"Zr30–H251": 1.98, "Zr35–H251": 1.99}, "broken_bonds_angstrom": {"Zr28–O90": 2.96}, "largest_move_of_a_host_atom_angstrom": {"within 5 Å": 0.32, "beyond": 0.27}, "localised_orbitals": [{"eV": 0.69, "spin": "both", "filling": 1.0, "share_on_the_near_atoms": 0.86, "largest_shares": {"H251": 0.42, "O229": 0.11}}], "included_correction_for_periodic_images_eV": 0.05, "near_atoms_angstrom": {"O219": [1.27, -0.82, 0.46], "O109": [-1.96, 0.28, -0.49], "O202": [0.58, 0.32, -2.4], "O46": [-0.38, -2.35, -0.83], "Zr38": [1.63, -1.18, -1.53], "O198": [1.41, 2.29, -0.29], "H251": [-0.98, 2.49, 0.43], "Zr3": [0.16, -2.57, 1.17], "O207": [-1.98, -1.69, 1.21], "Zr10": [2.57, 0.96, 0.84], "O84": [-1.58, 1.02, 2.48], "Zr18": [-2.43, -1.75, -0.85], "O70": [1.46, 1.1, 2.55], "O214": [2.84, 0.5, -1.34], "Al170": [-0.96, 0.01, -3.13], "Al144": [1.82, 1.91, -2.0], "Zr30": [-2.29, 2.19, -1.03], "O175": [0.5, -1.65, 3.03], "Zr35": [0.28, 4.01, 0.22], "O184": [1.78, -3.61, 1.98], "O222": [1.96, 4.59, 1.14], "O58": [2.27, 3.78, 3.74], "O79": [4.39, -4.51, 1.46], "Zr28": [3.01, 5.32, 2.55], "O89": [2.17, -4.68, 4.25], "O57": [4.84, 4.34, 2.81], "Zr40": [3.44, -3.69, 5.77], "Zr6": [-4.68, 5.18, 4.09], "O90": [4.79, -4.6, 4.65]}}, "change of HSE06's formation energy in a cell of twice the area, eV": 0.03, "higher_forms_without_the_electronic_search": {"r²SCAN": [{"eV_higher": 0.07, "net_spin_moment_mu_B": 0, "new_bonds_angstrom": {"Zr7–H251": 2.0, "Zr18–O92": 2.45, "Zr21–H251": 2.24, "Zr22–O53": 2.59, "Zr30–H251": 2.15, "Zr31–O99": 2.42, "Zr32–O102": 2.46, "Zr36–O52": 2.26, "Zr37–O249": 2.15, "Zr40–O111": 2.19}, "broken_bonds_angstrom": {"Zr3–O207": 3.28, "Zr4–O114": 3.04, "Zr7–O52": 3.8, "Zr7–O249": 3.18, "Zr16–O99": 2.96, "Zr36–O184": 3.61, "Zr37–O86": 3.49, "Zr40–O50": 3.11}}, {"eV_higher": 0.25, "net_spin_moment_mu_B": 0, "new_bonds_angstrom": {"Zr3–H251": 1.87, "Zr16–H251": 1.96, "Zr37–O219": 2.56}, "broken_bonds_angstrom": {"Zr3–O86": 3.24, "Zr3–O199": 3.13}}, {"eV_higher": 0.36, "net_spin_moment_mu_B": 0, "new_bonds_angstrom": {"Zr9–O237": 2.27, "Zr38–H251": 1.94, "Al170–H251": 1.69}, "broken_bonds_angstrom": {"Zr3–O199": 2.87, "Zr7–O52": 3.05, "Zr36–O237": 3.16, "Zr38–O46": 3.31, "O86–Al161": 2.86}}, {"eV_higher": 0.42, "net_spin_moment_mu_B": 0, "new_bonds_angstrom": {"Zr9–O237": 2.21, "Zr18–O227": 2.3, "Zr30–O61": 2.66, "Zr30–H251": 2.03, "Zr35–O58": 2.41, "Zr35–O70": 2.14, "Zr35–H251": 2.02, "O62–Al121": 1.87, "O109–Al170": 2.02}, "broken_bonds_angstrom": {"Zr7–O52": 3.27, "Zr7–O114": 3.38, "Zr18–O109": 3.06, "Zr28–O90": 2.89, "Zr35–O62": 4.38, "Zr35–O91": 4.01, "Zr35–O199": 3.92, "Zr36–O237": 3.26, "O86–Al161": 2.73, "Al167–O227": 3.2}}, {"eV_higher": 0.87, "net_spin_moment_mu_B": 0, "new_bonds_angstrom": {"Zr38–H251": 2.06, "Al144–H251": 1.74}, "broken_bonds_angstrom": {"Zr38–O120": 3.52, "Al144–O202": 3.29}}, {"eV_higher": 1.08, "net_spin_moment_mu_B": 0, "new_bonds_angstrom": {"Zr10–H251": 2.15, "Zr37–O219": 2.19, "Zr38–H251": 1.9}}]}}], "agreement_of_the_functionals": {"formation_energies_of_one_sign": "3 of 3"}, "run_times": ["r²SCAN relaxation in our DFT code, 29 runs (250 to 251 atoms): 46 to 1,814 s each on 16 vCPUs (AMD EPYC, Intel Xeon).", "search of the defect's forms with the learned potential PET-MAD, 2 runs (251 atoms): 317 to 353 s each on 16 vCPUs (AMD EPYC, Intel Xeon).", "r²SCAN single point with a search for lower states in our DFT code, 4 runs (250 to 251 atoms): 138 to 252 s each on 16 vCPUs (AMD EPYC, Intel Xeon).", "r²SCAN rough single points on the proposed forms in our DFT code, 8 runs (251 atoms): 28 to 208 s each on 16 vCPUs (AMD EPYC, Intel Xeon).", "relaxations with a learned potential, and not DFT, 6 runs (251 atoms): 11 to 19 s each on one shared H100.", "HSE06 relaxation in our DFT code, 6 runs (250 to 251 atoms): 357 to 1,053 s each on 16 vCPUs (AMD EPYC, Intel Xeon).", "HSE06 single point with a search for lower states in our DFT code, 4 runs (250 to 251 atoms): 613 to 931 s each on 32 vCPUs (AMD EPYC, Intel Xeon).", "HISS single point with a search for lower states in our DFT code, 3 runs (251 atoms): 55 to 69 s each on one H100.", "HISS single point with a search for lower states in our DFT code (250 atoms): 638 s on 32 vCPUs (AMD EPYC).", "TASK single point with a search for lower states in our DFT code, 3 runs (251 atoms): 13 to 17 s each on one H100.", "TASK single point with a search for lower states in our DFT code (250 atoms): 159 s on 16 vCPUs (AMD EPYC).", "HSE06 single point with a search for lower states in our DFT code, 3 runs (251 atoms): 42 to 92 s each on one H100.", "r²SCAN relaxation in our DFT code (250 atoms): 13 s on one H100.", "HSE06 relaxation in our DFT code, 4 runs (500 to 501 atoms): 23 to 84 s each on one H100."]}